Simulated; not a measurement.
{"formula": "CrV2O6", "space_group": "P-1", "property": "electric field gradients and quadrupole couplings", "method": {"name": "r²SCAN+U (U = 1 eV on Cr and 1 eV on V)", "program": "dft", "known_error": "In our tests on 74 crystals, none a known magnet or with a U, 83 quadrupole couplings lay typically 10% from the measured ones, but small ones can be far off, and in four salts with nearly degenerate d orbitals Fe's Mössbauer splittings were mostly 1.6 to 3 times too large."}, "notes": ["The gradients are for atoms at rest. Vzz is the tensor's principal value of largest size. A coupling is the size of eQVzz/h, for the isotope's tabulated quadrupole moment Q (Stone, IAEA, INDC(NDS)-0833, 2021). A site's number counts its element's sites in the structure's order.", "The gradients are those of the magnetic state, whose order, uneven filling of the orbitals or slight distortion can give a site a gradient or an asymmetry that the structure's symmetry forbids. Where it makes a site's atoms differ, the largest is given. An NQR line leaves out the hyperfine field of that order, which would split it.", "The remaining notes are on the crystal's structure and ground state.", "In our tests on oxides, the gap in r²SCAN with a U missed measured ones by 0.5 eV on average, and was about as often too wide as too narrow.", "r²SCAN+U can choose the wrong magnetic order, or give one to a crystal that really has none.", "With a U, an order of the d orbitals can distort a crystal far more than it really does."], "caution": "The crystal's structure or ground state is in some doubt; see the notes after the results.", "values": {"sites": {"Cr": {"Vzz_1e21_V_per_m2": 3.27, "asymmetry": 0.74, "isotope": "53Cr", "quadrupole_coupling_size_MHz": 11.8, "highest_NQR_line_MHz": 6.45}, "V1": {"Vzz_1e21_V_per_m2": 5.28, "asymmetry": 0.35, "Vzz_axis": "at 81° to its shortest bond (to O)", "isotope": "51V", "quadrupole_coupling_size_MHz": 6.64, "highest_NQR_line_MHz": 1.4}, "V2": {"Vzz_1e21_V_per_m2": 7.17, "asymmetry": 0.04, "Vzz_axis": "at 13° to its shortest bond (to O)", "isotope": "51V", "quadrupole_coupling_size_MHz": 9.02, "highest_NQR_line_MHz": 1.93}, "O1": {"Vzz_1e21_V_per_m2": -6.31, "asymmetry": 0.09, "isotope": "17O", "quadrupole_coupling_size_MHz": 3.91, "highest_NQR_line_MHz": 1.17}, "O2": {"Vzz_1e21_V_per_m2": -4.8, "asymmetry": 0.22, "isotope": "17O", "quadrupole_coupling_size_MHz": 2.97, "highest_NQR_line_MHz": 0.883}, "O3": {"Vzz_1e21_V_per_m2": 2.6, "asymmetry": 0.27, "isotope": "17O", "quadrupole_coupling_size_MHz": 1.61, "highest_NQR_line_MHz": 0.476}, "O4": {"Vzz_1e21_V_per_m2": 3.61, "asymmetry": 0.2, "isotope": "17O", "quadrupole_coupling_size_MHz": 2.23, "highest_NQR_line_MHz": 0.665}, "O5": {"Vzz_1e21_V_per_m2": -3.45, "asymmetry": 0.67, "isotope": "17O", "quadrupole_coupling_size_MHz": 2.14, "highest_NQR_line_MHz": 0.597}, "O6": {"Vzz_1e21_V_per_m2": -3.48, "asymmetry": 0.42, "isotope": "17O", "quadrupole_coupling_size_MHz": 2.15, "highest_NQR_line_MHz": 0.626}}}, "structure": {"cell": {"a": 5.129, "b": 6.424, "c": 7.857, "alpha": 65.9, "beta": 81.44, "gamma": 72.57}, "sites": [["Cr", "2i", 0.0019, 0.2616, 0.0038], ["V", "2i", 0.4292, 0.0375, 0.7064], ["V", "2i", 0.4599, 0.5428, 0.688], ["O", "2i", 0.188, 0.5116, 0.877], ["O", "2i", 0.1959, 0.0164, 0.8884], ["O", "2i", 0.2562, 0.5888, 0.196], ["O", "2i", 0.2632, 0.0904, 0.203], ["O", "2i", 0.337, 0.8755, 0.6078], ["O", "2i", 0.3733, 0.3499, 0.5838]], "relaxed_in": "r²SCAN+U (U = 1 eV on Cr and 1 eV on V)", "starting_structure": "a calculated one from the Alexandria database"}, "ground_state": {"method": "r²SCAN+U", "program": "dft", "energy_above_hull_meV_per_atom": 49, "magnetic_order": "ferromagnetic"}, "notes_on_the_results": {"notes": ["By Löwdin's projections, V1's d orbitals hold 3.22 electrons, and dxy + dx²−y² − (dxz + dyz)/2 − dz² is +0.10, with z along the axis of Vzz; V2's d orbitals hold 3.25 electrons, and dxy + dx²−y² − (dxz + dyz)/2 − dz² is +0.38, with z along the axis of Vzz. These counts move charge from anions to cations, so they compare only between sites with like neighbours, and to about 0.03 electron. A positive imbalance makes Vzz more positive, but uneven p orbitals, which aren't counted, often outweigh it.", "The remaining notes are on the crystal's structure and ground state.", "The crystal's relaxation began in space group C2/m with 9 atoms in the primitive cell, and didn't keep that symmetry.", "Another structure of this formula, one built by analogy with a form of CrTa₂O₆, in space group Pc, lies 19 meV per atom below the crystal.", "The electrons with a U may settle in several states, and this is the lowest that a search found in this cell."]}, "run_times": {"this_property": ["r²SCAN+U single point with electric field gradients (36 atoms, 108 k-points, spin-polarised): 4.2 min on 16 vCPUs (Intel Xeon).", "r²SCAN+U single point (36 atoms, 108 k-points, spin-polarised): 3.0 min on 16 vCPUs (Intel Xeon).", "Together these used 1.9 vCPU-hours."]}}